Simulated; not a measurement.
{"formula": "BaPbGeO4", "space_group": "P2_12_12_1", "property": "large polarons", "method": {"name": "r²SCAN, by Fröhlich's model and Feynman's solution of it, from the band masses, the Born charges and the vibrations at Γ", "program": "dft", "known_error": "In our tests on six simple semiconductors and halides, the electrons' coupling lay within 20% of the value that follows from measurements in five (listed by Devreese, arXiv:cond-mat/0004497) and was half of it in CuCl (whose measured phonon we took from memory), and holes, edges of d or f bands and compounds of Pb, Bi or Po weren't tested."}, "notes": ["Spin–orbit coupling is left out. Where an edge is made of the levels of Pb, other than s levels, it can change that carrier's mass severalfold, and the other values change with the mass.", "Masses are in electron masses, at the polar phonons' energy from each band edge, and α is the Fröhlich coupling. The model leaves out short-range forces, which can trap a carrier whatever its α.", "Here k is in the reciprocal vectors of the cell that is given.", "The remaining notes are on the crystal's structure and ground state.", "The gap in r²SCAN is typically 20 to 30% too narrow, by our tests.", "With spin–orbit coupling a gap in r²SCAN is usually too narrow, so it needn't be nearer the real one than the gap without."], "caution": "Some of these results are doubtful; see the notes after them.", "structure": {"cell": {"a": 6.23, "b": 7.69, "c": 10.209}, "sites": [["Ba", "4a", 0.0222, 0.2503, 0.2142], ["Pb", "4a", 0.0688, 0.4508, 0.5909], ["Ge", "4a", 0.0198, 0.958, 0.5902], ["O", "4a", 0.0636, 0.5496, 0.0603], ["O", "4a", 0.0885, 0.7388, 0.5553], ["O", "4a", 0.2, 0.4829, 0.801], ["O", "4a", 0.2434, 0.0482, 0.6662]], "relaxed_in": "r²SCAN", "starting_structure": "a calculated one from the Materials Project"}, "values": {"electron_frohlich_coupling": null, "electron_polaron_binding_meV": null, "electron_polaron_mass_m_e": null, "hole_frohlich_coupling": 5.6, "hole_polaron_binding_meV": null, "hole_polaron_mass_m_e": null, "mean_longitudinal_polar_phonon_meV": 43}, "ground_state": {"method": "r²SCAN", "program": "dft", "energy_above_hull_meV_per_atom": 0, "magnetic_order": "none"}, "notes_on_the_results": {"notes": ["ε∞ is 3.88 and ε₀ is 13.9, and 1/ε∞ − 1/ε₀, as a mean over directions, is 0.185. The longitudinal polar modes that screen most lie between 18 and 96 meV. One mean stands for them only roughly.", "Electrons, at a point near k = (0.5, 0.33, 0.48): the conductivity mass is 0.59, and α uses ⟨√m⟩² = 1.7, over 2 bands. Summed over the polar modes, α is 4.56, and with a mean phonon of 43 meV the length √(ħ/2mω) is 7.2 Å. The polaron is bound by 209 meV, and its mass is 1.2. With the band's anisotropy, the coupling is taken to add to the polaron's mass as α = 3.14 would in a round band. The bands' mixing, which is left out, would make the polaron heavier. By direction and band, the masses run from about 0.62 to 10 or more, so one mass stands for them only roughly. None of these numbers for the electrons counts as a value, since in some directions their band turns back short of the energy at which its mass is fitted, which can make the conductivity mass several times too light, and since in r²SCAN another valley at a point near k = (0, 0.36, 0), or a flat stretch of the band, lies within 0.05 eV of their edge, and the model leaves that out.", "Holes, at a point near k = (0.31, 0.44, 0): the conductivity mass is 2.3, and α uses ⟨√m⟩² = 2.5, over 2 bands. Summed over the polar modes, α is 5.60, and with a mean phonon of 42 meV the length √(ħ/2mω) is 6.0 Å. The polaron is bound by 262 meV, and its mass is 18. With the band's anisotropy, the coupling is taken to add to the polaron's mass as α = 6.21 would in a round band. The bands' mixing, which is left out, would make the polaron heavier. By direction and band, the masses run from about 0.91 to 9.8 or more, so one mass stands for them only roughly. The polaron's binding and mass count as no value, since so strongly coupled a carrier may well trap itself and hop, which a large polaron's model doesn't describe."]}, "run_times": {"this_property": ["r²SCAN DFPT Γ-point phonons, permittivity and Born charges with their ground state (28 atoms, 24 k-points, further k-points of its own for the field's response): 4.5 min on 16 vCPUs (Intel Xeon).", "r²SCAN single point with band energies, 2 runs (28 atoms, 24 k-points): 2.2 min (bands at 204 k-points) and 2.9 min (bands at 197 k-points) on 16 vCPUs (Intel Xeon).", "r²SCAN single point with band energies, 5 runs (28 atoms, 24 k-points): from 23 s (bands at 1 k-point) to 58 s (bands at 7 k-points) on 4 vCPUs (Intel Xeon), summing to 3.8 min.", "Together these used 2.8 vCPU-hours."]}}